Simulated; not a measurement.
{"formula": "CdCr2S4", "space_group": "Fd-3m", "property": "orbital make-up of the electronic states", "method": {"name": "r²SCAN, with Löwdin's projections of the states", "program": "our DFT code", "known_error": "In our tests on 61 crystals, our DFT code and VASP agreed within 0.05 eV on a centre and 1 point on a share nine times in ten, but another choice of orbitals often changes a share by 10 to 60% of itself, and typically moves a centre by 0.1 eV, or by 0.3 for an early metal's d and 0.7 for a metal's p."}, "notes": ["Our DFT code projects the states on free atoms' orbitals, made orthogonal by Löwdin's method, and our own script averages over energy, so counts and shares are approximate.", "A shell's centre is the mean energy of the middle 80% of its filled states, over all its element's atoms, and its marks are the means around their 10% and 90% points. Its count includes its share of the bonds, so a formally empty shell has one too.", "In our tests against measurement (in arXiv:1505.05245 and arXiv:2007.11150), r²SCAN put the d states of Zn and Cd 1.6 to 3.2 eV too high.", "Energies are from the valence-band top, and states are counted down to −17 eV. A shell may have gaps between its marks, so its centre is a mean and needn't be a level. Weight in a distant band can pull a mark far out, and the centre too.", "The shares of the highest filled and the lowest empty state are means over any states that are degenerate with them. Those within 0.3 eV can differ, since a flatter band nearby can outweigh that state.", "The rest of the states lies in shells that aren't named, such as most elements' outer s, or in no orbital, as between the atoms. At the lowest empty state it is so large that the named shells are a poor description. Most metals' empty p shells aren't projected on, so their neighbours' counts and shares take in part of that weight.", "The remaining notes are on the crystal's structure and ground state.", "r²SCAN can choose the wrong magnetic order, or give one to a crystal that really has none."], "caution": "The crystal's structure or ground state is in some doubt; see the notes after the results.", "structure": {"origin_choice": 2, "cell": {"a": 10.284}, "sites": [["Cd", "8a", 0.125, 0.125, 0.125], ["Cr", "16d", 0.5, 0.5, 0.5], ["S", "32e", 0.2652, 0.2652, 0.2652]], "relaxed_in": "r²SCAN", "starting_structure": "a measured one from the Crystallography Open Database"}, "values": {"filled_shells": {"Cd 4d": {"electrons_per_atom": 10.0, "centre_eV": -8.06, "lower_mark_eV": -8.2, "upper_mark_eV": -7.6}, "Cr 3d": {"electrons_per_atom": 4.6, "centre_eV": -1.95, "lower_mark_eV": -5.0, "upper_mark_eV": -0.7}, "S 3p": {"electrons_per_atom": 4.8, "centre_eV": -2.72, "lower_mark_eV": -4.8, "upper_mark_eV": -0.8}}, "shares_within_0.3_eV_of_the_valence_band_top_percent": {"S 3p": 68, "Cr 3d": 28, "Cd 4d": 1, "the rest": 3}, "shares_within_0.3_eV_of_the_conduction_band_bottom_percent": {"Cr 3d": 59, "S 3p": 9, "the rest": 32}, "shares_of_the_highest_filled_state_percent": {"S 3p": 77, "Cr 3d": 19, "Cd 4d": 2, "the rest": 3}, "shares_of_the_lowest_empty_state_percent": {"Cr 3d": 55, "the rest": 45}, "other_spins_edge_below_the_valence_band_top_eV": 0.12, "other_spins_edge_above_the_conduction_band_bottom_eV": 0.26, "top_and_bottom_have_opposite_spins": true}, "ground_state": {"method": "r²SCAN", "program": "our DFT code", "energy_above_hull_meV_per_atom": 0, "magnetic_order": "ferromagnetic"}, "notes_on_the_results": {"notes": ["The remaining notes are on the crystal's structure and ground state.", "The gap depends on the magnetic order: on the k-points of the final runs in r²SCAN, an order with opposed spins at +12.9 meV per Cr has a gap about 0.5 eV wider than the given order's.", "Without a U, the gap in r²SCAN of a compound with moments on an open d shell can be several times too narrow."]}, "run_times": {"this_property": ["Our DFT code, r²SCAN single point with density of states (14 atoms, 5×5×5 k-mesh, 10×10×10 k-mesh for the density of states, spin-polarised): 19 s on 16 vCPUs (AMD EPYC)."]}}